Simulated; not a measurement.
{"formula": "NaPaOS2", "space_group": "Cmcm", "property": "relaxed structure and formation energy", "method": {"name": "r²SCAN", "program": "dft", "known_error": "On compounds of Pa to Cm in our tests, with or without rVV10, it missed over 50 measured formation enthalpies by 0.07 to 0.08 eV per atom and 147 volumes by 2.2% on average. Its competing phases and elements may have used any of our builds. Put on one zero, their energies agreed within 0.13 meV per atom in nine of ten, but about one magnetic run in fifty ended in another state."}, "notes": ["A learned potential took the relaxation's first steps, and DFT finished it. No distortion of lower symmetry was looked for, except any that an order of spins or orbitals brings, so the crystal may be unstable against one.", "The values with spin–orbit coupling rest on a further run, with no atom moved. All the others leave it out. With Pa to Cm we haven't tested the coupling's effect on the formation energy against measurement, and it can differ much between functionals and between programs.", "The hull is built from a list of measured and predicted phases of these elements, in the same method. Most of those were relaxed by a learned potential and then loosely by DFT, which in a few left the potential's cell as it was.", "In our tests the cohesive energies of Th to Cm missed by up to 1 eV per atom.", "Our list of phases has no other structure of this formula, so none was compared.", "Few compounds of Pa have been made, so a missing competing phase is likelier than usual.", "Protactinium has no stable isotope, so this crystal is radioactive.", "The gap in r²SCAN is typically 20 to 30% too narrow, by our tests."], "structure": {"cell": {"a": 3.663, "b": 13.19, "c": 8.266}, "sites": [["Na", "4a", 0, 0, 0], ["Pa", "4c", 0, 0.2692, 0.25], ["O", "4c", 0, 0.8535, 0.25], ["S", "8f", 0, 0.3498, 0.5636]], "relaxed_in": "r²SCAN", "before_relaxation": {"source": "a calculated one from the Alexandria database", "space_group": "Cmcm", "cell": {"a": 3.673, "b": 13.316, "c": 8.283}, "sites": [["Na", "4a", 0, 0, 0], ["Pa", "4c", 0, 0.2685, 0.25], ["O", "4c", 0, 0.8529, 0.25], ["S", "8f", 0, 0.3488, 0.5638]]}}, "values": {"formation_energy_eV_per_atom": -2.298, "energy_above_hull_meV_per_atom": 28, "cohesive_energy_eV_per_atom": 5.54, "band_gap_eV": 1.23, "gap_is_direct": false, "least_direct_gap_eV": 1.26, "density_g_per_cm3": 5.56, "volume_Å3_per_atom": 19.97, "magnetic_order": "none", "formation_energy_with_spin_orbit_eV_per_atom": -2.313, "band_gap_with_spin_orbit_eV": 1.17, "least_direct_gap_with_spin_orbit_eV": 1.17, "dimensions_of_bonding": 3, "is_polar": false, "nearest_neighbours_Å": {"Pa–O": 2.14, "Na–S": 2.75}, "neighbours": {"Na": "4 S at 2.75 Å and 2 O at 2.83 Å", "Pa": "2 O at 2.14 Å (117° apart) and 6 S (2 at 2.80 and 4 at 2.86 Å)", "O": "2 Pa at 2.14 Å (117° apart) and 2 Na at 2.83 Å", "S": "2 Na at 2.75 Å and 3 Pa (1 at 2.80 and 2 at 2.86 Å)"}, "shortest_distances_of_other_pairs_Å": {"Na–Na": 3.66, "Pa–Pa": 3.66}, "lowest_mixture_of_other_formulas": [{"formula": "Na3PaS4", "space_group": "P2/c", "share_of_atoms": 0.4, "formation_energy_eV_per_atom": -1.7, "structure_is_by_analogy": true}, {"formula": "Pa2O4S", "space_group": "Cmmm", "share_of_atoms": 0.35, "formation_energy_eV_per_atom": -3.461, "structure_is_from": "our own calculations"}, {"formula": "NaPaS3", "space_group": "R-3", "share_of_atoms": 0.25, "formation_energy_eV_per_atom": -1.741, "structure_is_by_analogy": true}], "energy_above_that_mixture_meV_per_atom": 28}, "notes_on_the_results": {"notes": ["Through its 2 O and 4 S, Na shares edges with 2 Na and 6 Pa, and corners with 2 Na (Na–O–Na 94°) and 4 Pa. Through its 2 O and 6 S, Pa shares faces with 2 Pa, edges with 6 Na and 4 Pa, and corners with 4 Na.", "The formation energy is relative to bcc Na, tetragonal Pa, O₂ molecules and orthorhombic S₈.", "No moments survive from a start with parallel spins.", "The band gap is indirect, from the zone-boundary point k = (0, 1, 0) to a point near k = (0, 1, 0.25). At their nearest, the two edges' k-points lie 0.19 Å⁻¹ apart. The least direct gap lies at the zone-boundary point k = (0, 1, 0). Here k is in the reciprocal axes of the conventional cell."]}, "run_times": {"relaxation_and_ground_state": ["The learned potential PET-MAD, first guess at the structure, which DFT may not use (10 atoms): 17 s on 4 vCPUs (AMD EPYC).", "r²SCAN single point, 3 runs (10 atoms): from 4 s (48 k-points) to 11 s (240 k-points) on 4 vCPUs (AMD EPYC), summing to 25 s.", "r²SCAN relaxation (10 atoms, 60 k-points, 7 steps): 13 s on 4 vCPUs (AMD EPYC).", "r²SCAN single point with band energies, 2 runs (10 atoms, 60 k-points): 7 s (bands at 17 k-points) and 12 s (bands at 82 k-points) on 4 vCPUs (AMD EPYC).", "r²SCAN+SOC single point with band energies (10 atoms, 48 k-points, bands at 11 k-points): 13 s on 16 vCPUs (Intel Xeon).", "Together these used 8.4 vCPU-minutes."]}}